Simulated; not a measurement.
{"film": "amorphous sp²-bonded BN", "guest": "Pd", "method": "Plane-wave PAW DFT in our DFT code, at Γ, in fixed periodic cells with one added atom of the guest. Many starts were proposed by a learned potential, and r²SCAN found every structure here, with a cutoff of 330 eV, coarse grids and a held total spin. Energies are single points at those structures, with a free spin and the program's search for lower electronic states, in r²SCAN, r²SCAN+rVV10 and PBEsol at 570 eV, and in HSE06 and DD-PBE0 at 510 eV. (The cutoffs are smooth, and the program's warnings quote their upper ends, 10% higher.) Another method may prefer another site, spin or path than r²SCAN's. DD-PBE0 is PBE0 with 1/ε∞ of exact exchange, here 0.27. A full shell with a wide gap was tested for a magnetic state only in r²SCAN. There is no spin–orbit coupling, and no thermal or zero-point term. A cell's highest filled and lowest empty Kohn–Sham levels are given where they lie at the guest, shifted for its images, which can put them outside the gap.", "cells": "The film is modelled by 5 periodic cells, with no surface, which were chosen from 12 for a low energy and a wide gap. Each was built from chosen groups, with no dangling bond, by Wooten, Winer and Weaire's bond switching on our own rough springs, at a chosen 2.1 g/cm³, so its chemistry is assumed, and a deposited film has more defects. The learned potential PET-MAD-S 1.6 then relaxed each, with or without a brief anneal, and kept whichever of 20 or more local disturbances lowered it, and r²SCAN+rVV10 relaxed it to zero stress. This record uses 3 of them.", "check_against_measurements": "We found no measured energy of solution or charge level to check these against. Ten ions' bonds in silica, two silicate glasses and As₂Se₃ were a mean of 3.7% from those in X-ray absorption, and mostly too long, which missed our mark of 3%. The measured ions have compensating charges nearby, which these lack, and six are in a glass of another composition.", "known_errors": "Cells scatter by a median 0.14 eV, and in 10 trials another seed's first search moved the stablest energy by a mean of 0.15 eV (each about 6% of a typical one), and at worst by 0.65 eV. In cells four times as large, 9 energies at charge +1 moved by a mean of 0.02 eV (about 1%), 16 at +2 by 0.10 eV (2%), and 10 at higher charges by 0.25 eV (5%), and at worst by 0.53 eV. About a tenth of charged sites have a potential that is centred away from the guest, and can be further off. VASP's r²SCAN, at the same structures, differed from 21 energies of solution by a mean of 0.04 eV (1.5%). A search twice as hard found a site over 0.1 eV lower for 16 of 81 charges, and ended that much higher for 3. Real films have rarer and deeper sites, and other defects, than a few small cells do, and their density may differ.", "film_alone": {"atoms_in_a_cell": {"B": 66, "N": 66}, "density_g_per_cm3": 2.14, "r²SCAN_permittivity_at_Γ_as_a_median_of_three_cells": {"static": 5.74, "optical": 3.69}, "gap_at_Γ_eV": {"r²SCAN": 2.53, "r²SCAN+rVV10": 2.5, "PBEsol": 1.99, "HSE06": 3.39, "DD-PBE0": 4.33}, "flaws_summed_over_these_cells": {"B with 4 bonds": 2}}, "definitions": "An energy of solution is that of moving one atom from its own crystal (fcc Pd, relaxed in each semilocal method on a dense mesh), or from the vacuum, to the lowest site found in a cell. Any electrons go to or from the middle of that method's gap. A real contact sets another Fermi level, and each eV higher adds the charge × 1 eV, so a negative energy needn't mean that the metal dissolves. A charge is the whole cell's, and needn't be the guest's oxidation state. Its images are corrected by Kumagai and Oba's scheme. Charges from −1 to +2 were tried. A learned potential relaxed over 100 starts in a cell, in its voids and its bonds, and at each charge r²SCAN relaxed the lowest few and some others. In cell 2 r²SCAN also started from low sites found there for V. The guest replaces no atom, so a slow reaction with the film could end lower. A charge has values only if r²SCAN leaves no loose electron, hole or spin in the film in at least half of the cells, though the film's own bonds may take up or give a pair of electrons. A level under 0 or over the gap lies in a band. Two of the film's atoms count as bonded up to 0.33 Å over their covalent radii's sum, unless both are Si, Ge, B or P and they share two or more N, O or C neighbours. A bond is listed as broken or made only if their distance also changes by over 0.5 Å, and a metal's contacts with metals, Si or Ge aren't listed.", "stablest_charge_at_mid-gap": {"r²SCAN": "0", "r²SCAN+rVV10": "0", "PBEsol": "0", "HSE06": "0", "DD-PBE0": "0"}, "its_mean_energy_of_solution_eV": {"from_its_crystal": {"r²SCAN": 0.67, "r²SCAN+rVV10": 0.61, "PBEsol": 0.67}, "from_the_free_atom": {"r²SCAN": -3.42, "r²SCAN+rVV10": -3.83, "PBEsol": -3.77, "HSE06": -2.6, "DD-PBE0": -2.57}}, "references'_moments_μB": {"an_atom_of_its_crystal": {"r²SCAN": 0.4, "r²SCAN+rVV10": 0.4, "PBEsol": 0.2}}, "mean_charge_levels_over_the_valence_edge_eV": {"r²SCAN": {"+2/+1": 0.13, "+1/0": 0.33}, "r²SCAN+rVV10": {"+2/+1": 0.13, "+1/0": 0.33}, "PBEsol": {"+2/0": 0.1}, "HSE06": {"+2/+1": 0.73, "+1/0": 0.93}, "DD-PBE0": {"+2/+1": 1.18, "+1/0": 1.45}}, "methods_agree_on": {"the_stablest_charge": true, "the_sign_from_its_crystal": true, "the_sign_from_the_free_atom": true}, "by_charge": {"0": {"mean_from_its_crystal_eV": {"r²SCAN": 0.67, "r²SCAN+rVV10": 0.61, "PBEsol": 0.67}, "mean_from_the_free_atom_eV": {"r²SCAN": -3.42, "r²SCAN+rVV10": -3.83, "PBEsol": -3.77, "HSE06": -2.6, "DD-PBE0": -2.57}, "r²SCAN_lowest_sites": {"cell 1": {"from_its_crystal_eV": -0.09, "film's_bonds_changed": {"broken": {"B–N": 1}, "made": {"B–N": 2}}, "neighbours_Å": "B 1.93, N 2.16, N 2.55, B 2.68", "guest's_Bader_charge_e": 0.0, "cell's_moment_μB": 0, "lowest_empty_level": {"over_the_film's_valence_edge_eV": 2.46, "share_on_the_guest": 0.35}}, "cell 2": {"from_its_crystal_eV": 1.21, "film's_bonds_changed": {"broken": {"B–N": 1}, "made": {"B–N": 2}}, "neighbours_Å": "B 2.15, N 2.26, B 2.29, N 2.48, N 2.50, B 2.57", "guest's_Bader_charge_e": 0.14, "cell's_moment_μB": 0, "atoms_within_3.6_Å_of_the_guest_xyz": "B 0.14 -2.13 0.23; N -0.65 -1.94 -0.96; B -1.34 -0.77 -1.69; N 1.81 1.34 1.02; N -0.45 2.44 0.32; B 1.06 2.34 0.16; N -0.52 0.00 -2.70; B -0.57 0.37 2.77; B 0.76 -0.79 -2.91; N 1.47 -2.72 0.32; N 0.83 0.11 3.06; B 1.50 1.30 2.50; B -1.29 2.53 1.48; B 3.10 0.60 0.61; N -0.86 1.79 2.62; N -1.49 -0.74 2.84; N 3.11 -0.89 0.70; B 2.64 -2.00 -0.22; N -0.27 -2.84 1.74; N -2.78 -0.94 -1.72; B -0.51 1.49 -3.02; B -1.33 3.17 -0.61; B -0.59 -1.89 2.88; N 2.07 -0.17 -2.82; B -0.11 -2.87 -2.01; N 1.59 3.08 -0.89"}, "cell 3": {"from_its_crystal_eV": 0.89, "film's_bonds_changed": {"broken": {"B–N": 2}, "made": {"B–N": 2}}, "neighbours_Å": "N 2.07, B 2.18, N 2.23, B 2.24", "guest's_Bader_charge_e": 0.08, "cell's_moment_μB": 0, "atoms_within_3.6_Å_of_the_guest_xyz": "N -0.92 -1.70 -0.74; B -0.05 -1.35 1.71; N 0.41 2.17 0.31; B -1.01 1.92 0.56; B -0.47 -1.86 -2.01; N -1.99 1.89 -0.53; B 0.88 2.44 -1.06; B -1.82 -2.13 0.23; N -1.45 -1.94 1.61; N 0.99 -2.45 1.29; N 0.27 -0.44 2.91; B 1.30 2.27 1.45; N -0.36 -0.65 -2.91; B 2.02 -2.25 0.23; B -3.02 0.89 -0.20; B 0.91 -0.05 -3.12; N -0.12 2.55 -2.09; N -1.61 2.23 1.85; N 1.94 -2.45 -1.21; B -1.54 2.46 -1.79; N 2.27 -0.40 -2.61; B 0.10 1.02 3.34"}}}, "+1": {"mean_from_its_crystal_eV": {"r²SCAN": 1.61, "r²SCAN+rVV10": 1.53, "PBEsol": 1.72}, "mean_from_the_free_atom_eV": {"r²SCAN": -2.49, "r²SCAN+rVV10": -2.91, "PBEsol": -2.72, "HSE06": -1.83, "DD-PBE0": -1.85}, "r²SCAN_lowest_sites": {"cell 1": {"charge_correction_in_that_eV": 0.25, "film's_bonds_changed": {"broken": {"B–N": 2}, "made": {"B–N": 2}}, "neighbours_Å": "N 2.19, N 2.25, N 2.44, B 2.53", "guest's_Bader_charge_e": 0.48, "cell's_moment_μB": 1.0, "guest's_Hirshfeld_moment_μB": 0.68, "highest_filled_level": {"over_the_film's_valence_edge_eV": -0.24, "share_on_the_guest": 0.41}, "lowest_empty_level": {"over_the_film's_valence_edge_eV": 1.17, "share_on_the_guest": 0.63}}, "cell 2": {"from_its_crystal_eV": 1.08, "charge_correction_in_that_eV": 0.08, "film's_bonds_changed": {"broken": {"B–N": 5}, "made": {"B–N": 5}}, "neighbours_Å": "N 2.14, N 2.19, N 2.21, B 2.24", "guest's_Bader_charge_e": 0.46, "cell's_moment_μB": 1.0, "guest's_Hirshfeld_moment_μB": 0.59, "highest_filled_level": {"over_the_film's_valence_edge_eV": 0.59, "share_on_the_guest": 0.42}, "lowest_empty_level": {"over_the_film's_valence_edge_eV": 1.76, "share_on_the_guest": 0.51}, "atoms_within_3.6_Å_of_the_guest_xyz": "N 1.43 -0.90 1.31; N -0.82 -0.61 1.93; N 0.69 0.02 -2.09; B 0.12 1.32 -1.81; N -1.30 1.47 -1.49; B 0.36 -1.48 1.97; B -2.14 0.26 -1.63; B -0.50 0.55 2.73; B 2.14 -0.04 -1.86; B -2.14 -1.17 1.88; B -0.07 -0.98 -2.94; N -0.73 1.92 2.36; N 0.94 2.46 -2.00; N -0.48 -2.28 -2.35; N 2.76 -1.26 -1.50; B 2.69 -1.37 1.58; N -3.30 0.00 -0.91; N -1.88 -0.56 -2.84; N -3.15 -0.07 1.62; B -3.46 0.66 0.39; B -0.08 -3.29 -1.44"}, "cell 3": {"charge_correction_in_that_eV": 0.14, "film's_bonds_changed": {"broken": {"B–N": 2}, "made": {"B–N": 2}}, "neighbours_Å": "N 2.02, N 2.29, B 2.34, B 2.35", "guest's_Bader_charge_e": 0.36, "cell's_moment_μB": 1.0, "guest's_Hirshfeld_moment_μB": 0.45, "lowest_empty_level": {"over_the_film's_valence_edge_eV": 0.05, "share_on_the_guest": 0.41}}}}, "+2": {"mean_from_its_crystal_eV": {"r²SCAN": 2.74, "r²SCAN+rVV10": 2.66, "PBEsol": 2.46}, "mean_from_the_free_atom_eV": {"r²SCAN": -1.35, "r²SCAN+rVV10": -1.78, "PBEsol": -1.98, "HSE06": -0.86, "DD-PBE0": -0.87}, "r²SCAN_lowest_sites": {"cell 1": {"from_its_crystal_eV": 3.53, "charge_correction_in_that_eV": 1.0, "film's_bonds_changed": {"broken": {"B–N": 1}, "made": {"B–N": 1}}, "neighbours_Å": "N 2.07, N 2.10, N 2.19, N 2.36", "guest's_Bader_charge_e": 0.7, "cell's_moment_μB": 0, "lowest_empty_level": {"over_the_film's_valence_edge_eV": 0.19, "share_on_the_guest": 0.46}}, "cell 2": {"from_its_crystal_eV": 1.87, "charge_correction_in_that_eV": 0.72, "film's_bonds_changed": {"broken": {"B–N": 5}, "made": {"B–N": 5}}, "neighbours_Å": "N 2.02, N 2.09, N 2.12, B 2.26, N 2.35", "guest's_Bader_charge_e": 0.68, "cell's_moment_μB": 0, "lowest_empty_level": {"over_the_film's_valence_edge_eV": 0.31, "share_on_the_guest": 0.44}, "atoms_within_3.6_Å_of_the_guest_xyz": "N 1.32 -1.03 1.13; N -0.82 -0.57 1.84; N 0.68 0.03 -2.01; B 0.12 1.35 -1.81; N -1.28 1.43 -1.35; B 0.30 -1.51 1.93; B -2.16 0.26 -1.60; B -0.51 0.57 2.72; B 2.16 -0.02 -1.87; B -0.10 -0.95 -2.91; B -2.18 -1.13 1.88; N -0.75 1.94 2.35; N -0.51 -2.25 -2.33; B 2.63 -1.35 1.49; N 0.91 2.47 -2.06; N 2.76 -1.25 -1.51; N -1.88 -0.53 -2.82; N -3.32 0.01 -0.88; N -3.17 -0.03 1.64; B -0.09 -3.27 -1.45; B -3.49 0.68 0.41"}, "cell 3": {"from_its_crystal_eV": 2.83, "charge_correction_in_that_eV": 1.0, "film's_bonds_changed": {"broken": {"B–N": 1}, "made": {"B–N": 2}}, "neighbours_Å": "N 1.95, N 2.05, N 2.09, N 2.13, B 2.23", "guest's_Bader_charge_e": 0.66, "cell's_moment_μB": 0, "lowest_empty_level": {"over_the_film's_valence_edge_eV": 0.43, "share_on_the_guest": 0.36}}}}}, "charges_with_no_value": {"−1": "In r²SCAN an electron lies in the film, away from the guest, in most or all of the cells."}, "doubts": ["Some of these results are doubtful; see the notes after them."], "notes_on_the_results": {"doubts": ["At charge 0 in cell 1, the guest binds to or undoes a flaw of the cell's own (B with 4 bonds), which may hold some of the charge, and may be rarer in a real film.", "At charge 0 in cell 2, the film ends 2.75 eV lower in r²SCAN once the guest is taken out again, and that gain isn't counted.", "At charge 0 in cell 3, the film ends 1.19 eV lower in r²SCAN once the guest is taken out again, and that gain isn't counted.", "At charge +1 in cell 1, the film ends 0.60 eV lower in r²SCAN once the guest is taken out again, and that gain isn't counted.", "At charge +1 in cell 2, the film ends 2.21 eV lower in r²SCAN once the guest is taken out again, and that gain isn't counted.", "At charge +1 in cell 3, the film ends 1.19 eV lower in r²SCAN once the guest is taken out again, and that gain isn't counted.", "At charge +2 in cell 1, the film ends 0.60 eV lower in r²SCAN once the guest is taken out again, and that gain isn't counted.", "At charge +2 in cell 2, the film ends 2.21 eV lower in r²SCAN once the guest is taken out again, and that gain isn't counted.", "At charge +2 in cell 3, the film ends 0.34 eV lower in r²SCAN once the guest is taken out again, and that gain isn't counted.", "At charge +2, the cells' sites rank quite differently in PBEsol than in r²SCAN, so the mean there is probably too high, and its levels unsure."]}, "run_times": ["the guest's starting places, by geometry alone, 3 runs: 13 to 15 s each on 4 vCPUs (AMD EPYC 9755).", "relaxations with a learned potential, and not DFT, 24 runs (133 atoms): 6 to 30 s each on one shared H100.", "relaxations at each charge, in r²SCAN at the searches' cutoff, in our DFT code, 3 runs (133 atoms): 142 to 188 s each on one H100.", "single points in r²SCAN, then r²SCAN+rVV10, then PBEsol, with the search for lower states, in our DFT code, 12 runs (132 to 133 atoms): 33 to 251 s each on 8 vCPUs (AMD EPYC, AMD EPYC 9755).", "single points in HSE06, then DD-PBE0, with the search for lower states, in our DFT code, 3 runs (132 atoms): 12 to 15 s each on one H200.", "relaxations of the film with the guest taken out, in r²SCAN at the searches' cutoff, in our DFT code, 10 runs (132 atoms): 71 to 511 s each on 4 vCPUs (AMD EPYC 9755).", "single points in r²SCAN, with the search for lower states, in our DFT code, 10 runs (132 atoms): 28 to 125 s each on 8 vCPUs (AMD EPYC 9755).", "single points in HSE06, then DD-PBE0, with the search for lower states, in our DFT code, 9 runs (133 atoms): 23 to 41 s each on one H100.", "relaxations at each charge, in r²SCAN at the searches' cutoff, in our DFT code, 5 runs (133 atoms): 306 to 648 s each on 4 vCPUs (AMD EPYC 9755).", "the free atom in r²SCAN, in our DFT code (1 atoms): 465 s on 8 vCPUs (AMD EPYC).", "the free atom in r²SCAN+rVV10, in our DFT code (1 atoms): 400 s on 8 vCPUs (AMD EPYC).", "the free atom in PBEsol, in our DFT code (1 atoms): 123 s on 8 vCPUs (AMD EPYC).", "the free atom in HSE06, in our DFT code (1 atoms): 120 s on 8 vCPUs (AMD EPYC).", "the free atom in DD-PBE0, in our DFT code (1 atoms): 141 s on 8 vCPUs (AMD EPYC 9755).", "the guest's own crystal, relaxed in r²SCAN, in our DFT code (1 atoms): 10 s on 8 vCPUs (AMD EPYC).", "the guest's own crystal, relaxed in r²SCAN+rVV10, in our DFT code (1 atoms): 13 s on 8 vCPUs (AMD EPYC).", "the guest's own crystal, relaxed in PBEsol, in our DFT code (1 atoms): 11 s on 8 vCPUs (AMD EPYC)."]}